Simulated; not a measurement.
{"series": "XPS lines: the dangling bond left at site 102 in a stack of HfO₂/SiO₂ on Si(001), and in stacks of the same bonding, by the high-κ layer's share of Zr", "what_changes": "the high-κ layer's share of Zr. The atom with the hole differs too, as each member says", "about": "These values are gathered from the members' own records, and the series may have further members that aren't given here. A pair of members is compared in the methods that have both. The methods disagree on it if two put it in opposite orders, each by more than any stated margin, and it's otherwise too close to tell if one is within that margin. Signs are counted likewise. A percentage is null where the mean size is within the margin. Agreement between methods doesn't show that they're right.", "quantities": [{"quantity": "the change that the defect makes in an atom's O 1s binding energy, in eV, with the defect in charge 0", "methods_and_checks": ["XPS binding energies by ΔSCF in VASP 6.6.1, with plane waves to 420 eV and PAW potentials, in the screened hybrid HSE06, the meta-GGA r²SCAN and the GGA PBEsol, each self-consistent. A binding energy is the total energy with one core electron taken from one atom, less the ground state's, with the atoms held. The valence electrons relax about the hole. The hole is spherical and has no spin, and the other core electrons are frozen, so there are no multiplets, spin–orbit splittings, satellites or widths. The structures were relaxed beforehand in our DFT code's HSE06. The runs have the one k-point (¼, ¼, ¼). The electron leaves the cell, and the hole's periodic images are removed by this study's own solution of Komsa and Pasquarello's model, with the layers' calculated optical permittivities. That leaves a lone hole at its nearest interface, with the thick layer on each side going on for ever, and with any layer of under 8.5 Å between them as it is. No layer has free carriers. The defect has the lowest form that a search found near its site, from starts that were built by rule or proposed by learned potentials. It's named as it was built, and its bonds show what it became. Only a few of the added and near atoms have a hole. Most near ones were picked for a bond to an added atom or for the largest change of their potential in our DFT code, so they aren't typical. Each charge has the spin that a search for lower electronic states found in our DFT code, and keeps it with the hole. Of the charges that stayed at the defect, those given are up to three that HSE06 has lowest as the Fermi level crosses the gap of Si, with the one at its top, and the neutral one of a bare O vacancy. None under −4 was tried, and those over +4 only for some impurities and added protons. The defect's own images are removed by that model too, with static permittivities, and its cell is lined up with the clean stack at the far atoms. Each binding energy is calculated as a difference from the same line in a gas, and put on an absolute scale by the measured O 1s at 539.9 eV in H₂O (as given in Huang, J. Chem. Theory Comput., 20, 7990, 2024). A shift uses no measured value. The valence edge of Si is its bulk's, at the layer's middle in the clean stack, in each functional's own bands, and a crystal's includes spin–orbit coupling. Its distance from this cell's last filled level is our DFT code's, with r²SCAN's for PBEsol. A measurement from the Fermi level is higher by that level's height over the edge. Against measurements, this study's HSE06 values (r²SCAN's at metals) were off on average by 0.32 eV (28.4%) in 55 shifts of atoms at interfaces or defects (with the right sign in 50 of the 51 of 0.3 eV or more), 0.33 eV (12.1%) in 16 shifts between layers (with the right sign in 16 of the 16 of 0.3 eV or more) and 0.42 eV (42% of a typical shift of 1 eV) in 38 lines counted from another element's or from a metal's Fermi level. Our marks are 25% with nine right signs in ten for each of the first two groups, and 0.5 eV for the third. By those, the first misses. Without GeO₂'s values, whose miss led us to change Ge's PAW file, the first group was 0.29 eV (26.6%) off, and the first misses. 49 more measured values have no calculated one. A measured peak's assignment to a bonding is itself often inferred, and some were measured on another shell, as Ga's and Ge's 3d. Of the shifts in the first two groups, O's 12 were 0.50 eV (32.1%) off. As a test of the frozen core, HSE06's shifts between gas molecules were set against all-electron ΔSCF in PySCF: O 1s was, on average over 15 shifts, 0.02 eV (1%) off. Each value is one atom's, in one small model, and atoms of one bonding differ by a few tenths of an eV in a glass. The core is frozen but for the hole."], "members": [{"member": "0%: a dangling bond on Si, backed by two Si and one O (built at H102), 0.6 Å into the Si from interface 1: O97, 1.7 Å from the defect's centre, with bonds to two Si", "HSE06": -0.12, "r²SCAN": -0.12, "PBEsol": -0.12}, {"member": "48%: a dangling bond on Si, backed by two Si and one O (built at H102), 0.6 Å into the Si from interface 1: O97, 1.7 Å from the defect's centre, with bonds to two Si", "HSE06": -0.12, "r²SCAN": -0.12, "PBEsol": -0.12}], "agreement": {"margin": 0.1, "all methods": {"on_each_member's_sign": {"agree": 2, "disagree": 0}, "on_each_pair's_order": {"agree": 0, "disagree": 0, "too_close_to_tell": 1}}, "r²SCAN against HSE06": {"on_each_member's_sign": {"agree": 2, "disagree": 0}, "on_each_pair's_order": {"agree": 0, "disagree": 0, "too_close_to_tell": 1}, "mean_difference": 0.0, "mean_absolute_difference_as_percent_of_the_mean_size": 0.0, "mean_absolute_difference_in_changes_between_members_as_percent_of_their_mean_size": null}, "PBEsol against HSE06": {"on_each_member's_sign": {"agree": 2, "disagree": 0}, "on_each_pair's_order": {"agree": 0, "disagree": 0, "too_close_to_tell": 1}, "mean_difference": 0.0, "mean_absolute_difference_as_percent_of_the_mean_size": 0.0, "mean_absolute_difference_in_changes_between_members_as_percent_of_their_mean_size": null}}}]}